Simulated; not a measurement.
{"formula": "BaMnRhAs2", "space_group": "I-4m2", "property": "magnetic moments under pressure", "method": {"name": "r²SCAN, from cells of slightly less and more volume with the shape and atoms relaxed, at 0 K", "program": "dft", "known_error": "In our tests of r²SCAN on three strongly magnetic metals, the net moment's fall with pressure was within 12% of the measured one in two of them, but three times too small in YFe₂, and in 29 crystals whose d ln m/d ln V was 1 or more, another meta-GGA found no magnetic order in half, and typically differed by a factor of two in the rest."}, "notes": ["The remaining notes are on the crystal's structure and ground state.", "r²SCAN can give a metal moments that are too large, or that the real one lacks, and can choose the wrong order."], "caution": "The crystal's structure or ground state is in some doubt; see the notes after the results.", "values": {"log_moment_slope_with_log_volume": 0.45, "hydrostatic_bulk_modulus_GPa": 64.8}, "structure": {"cell": {"a": 4.103, "c": 12.96}, "sites": [["Ba", "2a", 0, 0, 0], ["Mn", "2c", 0, 0.5, 0.25], ["Rh", "2d", 0, 0.5, 0.75], ["As", "4e", 0, 0, 0.3577]], "relaxed_in": "r²SCAN", "starting_structure": "a calculated one from the Open Quantum Materials Database"}, "ground_state": {"method": "r²SCAN", "program": "dft", "energy_above_hull_meV_per_atom": 79, "magnetic_order": "antiferromagnetic"}, "notes_on_the_results": {"notes": ["With 2% less and more volume (steps of 0.02 in ln V), and the shape and atoms relaxed, in the same magnetic order, the pressure changes by +1.36 and −1.23 GPa, which is a bulk modulus of 64.8 GPa. Each 1% of volume changes a by 0.33% and c by 0.35%.", "The integral of the spin density's size, which is 0.88 μB per atom, changes by −0.92% when squeezed and by +0.87% when stretched, so d ln m/d ln V is 0.45.", "The remaining notes are on the crystal's structure and ground state.", "In its magnetic order, a distortion strains the crystal by up to 0.4% and shifts atoms by up to 0.02 Å, which is averaged out in the structure that is given."]}, "run_times": {"this_property": ["r²SCAN relaxation in a fixed cell, 7 runs (10 atoms, 432 k-points, spin-polarised): from 42 s (1 step) to 2.0 min (4 steps) on 16 vCPUs (Intel Xeon), summing to 11 min."]}}